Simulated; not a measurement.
{"formula": "Ba2Cu2O3", "space_group": "C2/m", "property": "vacancy", "of": {"defect": "Cu vacancy", "charge": 0}, "method": {"name": "r²SCAN supercell, relaxed in a fixed cell", "program": "dft", "known_error": "In 25 pure metals the vacancy's energy was 0.3 eV from the measured one on average and up to 1.1 eV off, and five vacancies other than O's in compounds with a gap were 0.2 to 1.1 eV too low; no alloy or metallic compound was checked, and of magnetic compounds only two oxides, whose O vacancies were 0.3 and 0.9 eV too high."}, "notes": ["It is in a supercell of 63 atoms that repeats every 11.4 Å.", "Only the neutral defect was calculated, though in a crystal with a gap a charged one may cost less.", "The remaining notes are on the crystal's structure and ground state.", "r²SCAN binds monovalent Cu in oxides too weakly against divalent Cu and the metal, by about 0.1 eV for each Cu atom in our test against measurement. So it makes Cu₂O unstable against CuO and Cu, though the real one is stable.", "r²SCAN puts Cu's and Ag's filled d levels too high, so such a compound's gap is typically 0.8 to 1.5 eV too narrow, and can close."], "caution": "Some of these results are doubtful; see the notes after them.", "values": {"formation_energy_with_its_atom_put_in_its_element_eV": 1.5, "the_same_with_no_atom_moved_eV": 2.02, "element_as": "fcc Cu (space group Fm-3m)", "change_of_net_moment_muB": 1.0}, "structure": {"cell": {"a": 13.34, "b": 4.073, "c": 5.584, "beta": 103.07}, "sites": [["Ba", "4i", 0.3659, 0, 0.7061], ["Cu", "4i", 0.0839, 0, 0.7866], ["O", "2a", 0, 0, 0], ["O", "4i", 0.17, 0, 0.59]], "relaxed_in": "r²SCAN", "starting_structure": "a calculated one from the Alexandria database"}, "ground_state": {"method": "r²SCAN", "program": "dft", "energy_above_hull_meV_per_atom": 41, "magnetic_order": "none"}, "notes_on_the_results": {"notes": ["Relaxing moves the nearest atoms: 2 O by 0.21 Å outwards on average.", "The crystal's gap in r²SCAN is 2.17 eV, and the vacancy leaves 1.0 holes in the valence band or near it.", "Many real oxides, nitrides and halides trap a hole on one or two anions beside a cation's vacancy, and a functional without exact exchange tends to spread it. So such a vacancy's empty levels may lie much deeper in the gap, and nothing here shows that it is a shallow acceptor.", "A learned potential (PET-OMat) gave DFT its first guess. It also pushed the atoms around this vacancy to look for other minima, and the lowest that it reached in that way led DFT to a higher form. Also relaxed: the same site from a pushed guess, 0.26 eV higher (its largest move is Cu's 1.74 Å and its shortest new contact is Cu–O at 1.81 Å).", "The crystal lies above a mixture that has elemental Cu, so Cu's chemical potential in it may be above the element's, which would raise the energy by as much."]}, "run_times": {"this_property": ["The learned potential PET-OMat, relaxations of a supercell with a vacancy (62 atoms, 1 defect position): 99 s on 16 vCPUs (Intel Xeon).", "r²SCAN relaxation in a fixed cell, 5 runs (4 k-points, 5 steps): from 26 s (62 atoms) to 74 s (62 atoms, spin-polarised) on 16 vCPUs (Intel Xeon), summing to 3.9 min.", "r²SCAN single point, 6 runs (62 atoms, spin-polarised): from 21 s (4 k-points) to 95 s (16 k-points) on 16 vCPUs, summing to 4.4 min.", "r²SCAN single point, 2 runs (7 atoms): 5 s (36 k-points) and 8 s (144 k-points) on 4 vCPUs (Intel Xeon).", "Together these used 2.7 vCPU-hours.", "Its runs, timed or not, include those on the perfect crystal, but not any shared ones behind its element's energy."]}}